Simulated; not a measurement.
{"material": "amorphous Zr₆₉Ba₁₆Nb₁₅ oxide", "family": "optical oxide films and glasses", "design": {"base": "Zr", "second": "Nb", "second_percent": 15, "third": "Ba", "third_percent": 16, "fourth": null, "fourth_percent": 0}, "nominal_atomic_percent": {"Ba": 5.49, "Nb": 5.15, "O": 65.69, "Zr": 23.67}, "method": "One cell of this glass, which learned potentials quenched from the melt and DFT then relaxed. One cell's values scatter about the glass's. Springs kept the hot anions from pairing. So fast a quench leaves more disorder than a real glass has, and the composition may really crystallise or unmix. VASP then calculated the cells in r²SCAN+rVV10 at one k-point, without spin. A cell counts as relaxed if no force is over 0.15 eV/Å. A learned potential proposes how the ions follow a strain or a field, and directions in which it slides are pinned. That can leave one cell's modulus a fifth too high. The moduli are Voigt's averages, an upper bound. Neighbours are counted within 1.32 times the cation's usual distance to its three nearest anions, and their means are over the cations. The mean bond length averages each kind of bond's median. The formation energy is from the elements' crystals and molecules, whose runs had their own cutoff and k-meshes, with no correction. The electrons' responses are plain r²SCAN's. The spectrum is of independent electrons on a finer mesh, with the empty bands raised by HSE06's shift. Tauc's line is fitted where α is 30,000 to 200,000 per cm, and no gap is given where it ends well below the cells' lowest transitions. The index is at 633 nm, from ε∞ in a finite field, with that spectrum's dispersion.", "check_against_measurements": {"summary": "Against measurements on dense films and bulk glasses of oxides and oxynitrides, this method's mean error, and its root-mean-square error in a change, were: density 1% low and 5% (45 cases); Young's modulus 18% low and 21% (29 cases); index 1% high and 3% (34 cases); dielectric constant κ 3% low and 37% (76 cases); Tauc gap 13% low and 23% (31 cases, and 1 with no value). Over amorphous materials of all sorts, they were 1% high and 2% for 50 bond lengths, and 1% high and 13% for 53 coordination numbers. No formation energy or thermal conductivity was compared.", "properties": {"density": {"bar": "met", "least_change_taken_as_resolved": "12%"}, "Young's modulus": {"bar": "missed, with an error in a change of 21% (23% among films), against a bar of 11% and 64% for predicting no change", "least_change_taken_as_resolved": "26%"}, "refractive index": {"bar": "missed, with an error in a change of 4.1% among films, against a bar of 3.5% and 19% for predicting no change", "least_change_taken_as_resolved": "7%"}, "dielectric constant κ": {"bar": "missed, with an error in a change of 37% (45% among films), against a bar of 15% and 90% for predicting no change", "least_change_taken_as_resolved": "57%"}, "Tauc gap": {"bar": "missed, with an error in a change of 23%, against a bar of 9% and 39% for predicting no change", "least_change_taken_as_resolved": "26%"}, "mean bond length": {"bar": "missed, with an error in a change of 2.7% among films, against a bar of 2% and 22% for predicting no change", "least_change_taken_as_resolved": "4%"}, "mean coordination number": {"bar": "missed, with an error in a change of 13% (15% among films), against a bar of 10% and 69% for predicting no change", "least_change_taken_as_resolved": "17%"}}}, "known_limit": "In the comparison with measurements, five of nine films with much La or Zr had a calculated κ of 1.6 to 1.8 times the measured one, though two of LaLuO₃ had a third too little. So a rise in κ that comes from adding either may not be real.", "atoms_in_the_cell": {"Ba": 5, "Nb": 6, "O": 66, "Zr": 23}, "density_g_per_cm3": 5.286, "youngs_modulus_gpa": 99.936, "mean_coordination": 6.588, "mean_bond_length_angstrom": 2.241, "formation_energy_ev_per_atom": -3.467, "static_dielectric_constant": 24.096, "refractive_index": 2.125, "tauc_gap_ev": 4.504, "bulk_modulus_gpa": 69.387, "shear_modulus_gpa": 39.658, "electronic_dielectric_constant": 4.349, "hse06_gap_between_levels_at_gamma_ev": 4.091, "failures": [], "structure_from_the_learned_potential": {"cubic_cell_side_angstrom": 11.18, "positions_angstrom": {"Ba": [[10.424, 7.504, 5.206], [6.302, 8.033, 0.111], [3.321, 1.706, 0.617], [6.958, 9.724, 4.856], [1.799, 8.176, 8.757]], "Nb": [[3.667, 6.49, 2.026], [11.139, 1.042, 6.786], [8.122, 4.593, 6.045], [5.744, 1.873, 6.301], [10.536, 0.354, 3.282], [1.823, 9.546, 2.044]], "O": [[6.476, 5.616, 6.305], [0.409, 4.931, 8.279], [4.624, 7.164, 6.653], [4.113, 1.089, 9.404], [10.386, 10.943, 1.4], [3.437, 10.202, 8.149], [5.423, 3.506, 5.248], [8.515, 3.168, 4.897], [8.194, 7.353, 9.328], [10.173, 2.261, 2.575], [9.697, 5.379, 6.675], [9.508, 7.048, 0.872], [2.956, 5.353, 7.973], [5.841, 2.779, 2.647], [3.114, 4.473, 5.356], [2.318, 3.396, 9.96], [2.037, 3.26, 2.938], [5.352, 5.565, 8.875], [0.263, 4.332, 5.038], [8.249, 4.029, 2.2], [7.358, 2.734, 7.234], [1.909, 6.142, 2.295], [1.808, 10.669, 0.447], [9.741, 10.907, 7.277], [10.556, 9.581, 9.889], [2.169, 9.146, 3.981], [9.951, 4.117, 9.936], [4.956, 3.8, 10.788], [4.306, 9.747, 5.219], [8.25, 5.785, 4.583], [3.767, 1.269, 3.565], [5.614, 10.657, 10.955], [9.244, 1.103, 10.195], [5.567, 8.55, 8.876], [6.395, 0.265, 7.293], [10.54, 7.569, 8.032], [6.605, 6.081, 1.764], [1.546, 11.142, 6.348], [1.356, 2.575, 7.232], [8.389, 8.089, 3.139], [6.814, 1.677, 9.595], [3.916, 1.205, 6.235], [7.888, 1.685, 1.259], [10.919, 4.368, 1.117], [0.149, 2.133, 11.085], [4.247, 4.663, 2.236], [4.386, 7.106, 3.679], [1.408, 0.126, 3.071], [0.914, 0.775, 8.906], [10.486, 9.67, 3.618], [8.637, 0.305, 3.57], [1.578, 6.203, 10.59], [4.156, 6.436, 0.204], [10.015, 2.256, 7.808], [10.568, 5.914, 3.018], [3.334, 8.592, 1.616], [4.897, 3.199, 7.775], [7.738, 10.39, 9.213], [7.823, 5.024, 8.235], [1.737, 6.953, 6.025], [7.888, 8.345, 6.881], [6.51, 1.183, 4.762], [0.475, 8.38, 1.493], [7.584, 3.975, 10.891], [8.033, 9.744, 0.855], [10.841, 1.328, 5.003]], "Zr": [[6.225, 4.209, 1.252], [3.437, 7.899, 5.227], [4.591, 4.938, 6.72], [3.406, 5.072, 9.926], [3.934, 3.256, 3.748], [6.54, 7.104, 7.874], [6.441, 3.707, 9.193], [5.323, 10.581, 8.935], [7.479, 0.249, 11.123], [0.203, 3.878, 3.138], [0.021, 0.106, 10.69], [7.755, 2.163, 3.319], [0.29, 6.273, 0.966], [2.811, 0.959, 8.002], [9.429, 3.018, 0.478], [0.453, 3.079, 9.219], [1.4, 4.915, 6.495], [8.292, 1.089, 8.261], [9.57, 8.95, 1.785], [9.139, 8.984, 8.508], [9.676, 5.76, 8.683], [8.515, 6.073, 2.631], [2.894, 11.092, 4.73]]}}, "structure_relaxed_by_dft": {"cubic_cell_side_angstrom": 11.138, "positions_angstrom": {"Ba": [[10.496, 7.496, 5.043], [6.246, 7.948, 0.069], [3.086, 1.701, 0.724], [6.915, 9.625, 4.647], [2.065, 8.122, 8.74]], "Nb": [[3.573, 6.401, 1.961], [0.009, 1.125, 6.692], [8.209, 4.577, 6.128], [5.715, 1.827, 6.219], [10.539, 0.32, 3.171], [1.651, 9.392, 2.03]], "O": [[6.586, 5.534, 6.493], [0.324, 4.927, 8.196], [4.669, 7.144, 6.546], [4.053, 1.114, 9.536], [10.205, 11.013, 1.294], [3.412, 10.342, 8.101], [5.426, 3.53, 5.264], [8.72, 3.207, 4.863], [8.077, 7.329, 9.147], [10.034, 2.14, 2.552], [9.519, 5.744, 6.724], [9.407, 6.861, 0.703], [3.004, 5.434, 7.981], [5.909, 2.847, 2.788], [3.151, 4.568, 5.381], [2.348, 3.207, 9.646], [1.872, 3.237, 3.324], [5.442, 5.539, 8.831], [0.145, 4.744, 5.147], [8.293, 3.998, 2.183], [7.319, 2.678, 7.108], [1.83, 6.094, 2.263], [1.682, 10.562, 0.432], [9.737, 10.895, 7.256], [10.143, 9.547, 10.165], [2.104, 9.09, 3.984], [10.149, 4.43, 10.248], [4.954, 3.736, 10.761], [4.284, 9.721, 5.133], [8.142, 5.731, 4.578], [3.777, 1.297, 3.511], [5.61, 10.61, 10.974], [9.175, 1.216, 10.138], [5.382, 8.584, 8.859], [6.315, 0.272, 7.246], [10.598, 7.686, 8.187], [6.514, 6.0, 1.775], [1.527, 0.008, 6.299], [1.321, 2.639, 7.118], [8.525, 8.078, 3.017], [6.721, 1.594, 9.514], [3.844, 1.281, 6.161], [7.797, 1.636, 1.326], [11.091, 4.066, 1.369], [0.173, 2.11, 11.004], [4.104, 4.514, 2.14], [4.332, 6.989, 3.608], [1.433, 0.145, 2.999], [0.879, 0.786, 8.802], [10.768, 9.491, 3.154], [8.764, 0.18, 3.774], [1.641, 5.883, 10.55], [4.126, 6.4, 0.15], [9.977, 2.309, 7.779], [10.451, 5.839, 2.928], [3.212, 8.492, 1.629], [4.833, 3.129, 7.784], [7.683, 10.365, 9.166], [8.102, 4.61, 8.339], [1.775, 7.054, 6.111], [7.777, 8.489, 6.814], [6.526, 1.14, 4.701], [0.509, 8.16, 1.147], [7.598, 3.838, 10.87], [7.888, 9.664, 0.935], [10.918, 1.446, 4.885]], "Zr": [[6.218, 4.105, 1.271], [3.416, 7.874, 5.131], [4.661, 4.916, 6.747], [3.431, 4.953, 9.889], [3.888, 3.284, 3.792], [6.414, 7.292, 7.77], [6.455, 3.644, 9.175], [5.276, 10.67, 8.97], [7.481, 0.207, 11.11], [0.003, 3.794, 3.406], [11.126, 0.103, 10.577], [7.821, 2.136, 3.362], [0.194, 5.973, 0.859], [2.833, 1.176, 8.035], [9.425, 2.985, 0.548], [0.397, 3.12, 9.172], [1.47, 5.004, 6.516], [8.259, 1.098, 8.211], [9.604, 8.836, 1.454], [9.108, 9.016, 8.409], [9.643, 5.847, 8.778], [8.414, 6.073, 2.652], [2.865, 11.077, 4.674]]}}, "run_times": ["melt and quench on the learned potential PET-MAD-S 1.6 (with VASP's single points, to correct its pressure), 6 runs (98 to 103 atoms): 6,370 to 7,960 s each on 4 vCPUs (AMD EPYC).", "r²SCAN+rVV10 relaxation in VASP, 6 runs (98 to 103 atoms): 402 to 1,236 s each on 16 vCPUs (AMD EPYC, Intel Xeon).", "r²SCAN response to a field in VASP, 4 runs (98 to 103 atoms): 1,651 to 3,218 s each on 16 vCPUs (AMD EPYC, Intel Xeon).", "r²SCAN+rVV10 force constants in VASP, 4 runs (98 to 103 atoms): 615 to 992 s each on 16 vCPUs (AMD EPYC, Intel Xeon).", "r²SCAN+rVV10 elastic constants in VASP, 6 runs (98 to 103 atoms): 1,011 to 2,047 s each on 16 vCPUs (AMD EPYC, Intel Xeon).", "HSE06 levels in VASP, 4 runs (98 to 103 atoms): 316 to 839 s each on 16 vCPUs (AMD EPYC, Intel Xeon).", "r²SCAN optical spectrum in VASP, 4 runs (98 to 103 atoms): 1,196 to 1,811 s each on 16 vCPUs (AMD EPYC, Intel Xeon)."]}